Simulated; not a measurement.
{"material": "amorphous Sn₆₉Zn₁₂Ga₁₀Al₉ oxide", "family": "amorphous oxide semiconductors", "design": {"base": "Sn", "second": "Zn", "second_percent": 12, "third": "Ga", "third_percent": 10, "fourth": "Al", "fourth_percent": 9}, "nominal_atomic_percent": {"Al": 3.23, "Ga": 3.59, "O": 64.09, "Sn": 24.78, "Zn": 4.31}, "method": "One cell of this glass, which learned potentials quenched from the melt and DFT then relaxed. One cell's values scatter about the glass's. Springs kept the hot anions from pairing. So fast a quench leaves more disorder than a real glass has, and the composition may really crystallise or unmix. VASP then calculated the cells in r²SCAN+rVV10 at one k-point, without spin. A cell counts as relaxed if no force is over 0.15 eV/Å. A learned potential proposes how the ions follow a strain or a field, and directions in which it slides are pinned. That can leave one cell's modulus a fifth too high. The moduli are Voigt's averages, an upper bound. Neighbours are counted within 1.32 times the cation's usual distance to its three nearest anions, and their means are over the cations. The mean bond length averages each kind of bond's median. The formation energy is from the elements' crystals and molecules, whose runs had their own cutoff and k-meshes, with no correction. The electrons' responses are plain r²SCAN's. ε∞ is from our DFT code, by perturbation theory on a 3×3×3 mesh, with the cells as VASP had relaxed them. The ions' part of κ is VASP's, with Born charges from a finite field at one k-point. The spectrum is VASP's, of independent electrons on a 3×3×3 mesh, with the empty bands raised by HSE06's shift. Tauc's line is fitted where α is 30,000 to 200,000 per cm, and no gap is given where it ends well below the cells' lowest transitions. The index is at 633 nm, from our DFT code's ε∞, with that spectrum's dispersion.", "check_against_measurements": {"summary": "Against measurements on dense films and bulk glasses of oxides and oxynitrides, this method's mean error, and its root-mean-square error in a change, were: density 1% low and 5% (45 cases); Young's modulus 18% low and 21% (29 cases); index 1% high and 3% (34 cases); dielectric constant κ 3% low and 37% (76 cases); Tauc gap 13% low and 23% (31 cases, and 1 with no value). Over amorphous materials of all sorts, they were 1% high and 2% for 50 bond lengths, and 1% high and 13% for 53 coordination numbers. No formation energy or thermal conductivity was compared. Those cases had ε∞ from VASP's finite field at one k-point, so the index and κ with our DFT code's ε∞ haven't been compared with measurements.", "properties": {"density": {"bar": "met", "least_change_taken_as_resolved": "12%"}, "Young's modulus": {"bar": "missed, with an error in a change of 21% (23% among films), against a bar of 11% and 64% for predicting no change", "least_change_taken_as_resolved": "26%"}, "refractive index": {"bar": "missed, with an error in a change of 4.1% among films, against a bar of 3.5% and 19% for predicting no change", "least_change_taken_as_resolved": "7%"}, "dielectric constant κ": {"bar": "missed, with an error in a change of 37% (45% among films), against a bar of 15% and 90% for predicting no change", "least_change_taken_as_resolved": "57%"}, "mean bond length": {"bar": "missed, with an error in a change of 2.7% among films, against a bar of 2% and 22% for predicting no change", "least_change_taken_as_resolved": "4%"}, "mean coordination number": {"bar": "missed, with an error in a change of 13% (15% among films), against a bar of 10% and 69% for predicting no change", "least_change_taken_as_resolved": "17%"}}}, "atoms_in_the_cell": {"Al": 3, "Ga": 3, "O": 64, "Sn": 25, "Zn": 5}, "density_g_per_cm3": 6.277, "youngs_modulus_gpa": 110.138, "mean_coordination": 5.694, "mean_bond_length_angstrom": 2.044, "formation_energy_ev_per_atom": -1.831, "static_dielectric_constant": 14.991, "refractive_index": 2.106, "bulk_modulus_gpa": 103.887, "shear_modulus_gpa": 41.615, "electronic_dielectric_constant": 4.226, "hse06_gap_between_levels_at_gamma_ev": 2.47, "failures": [], "structure_from_the_learned_potential": {"cubic_cell_side_angstrom": 10.715, "positions_angstrom": {"Al": [[5.87, 2.99, 6.303], [10.3, 2.259, 8.176], [9.494, 10.673, 3.346]], "Ga": [[9.779, 1.847, 0.706], [8.439, 1.607, 6.13], [3.048, 6.102, 6.19]], "O": [[2.736, 6.186, 10.531], [5.511, 9.67, 2.791], [5.343, 6.157, 9.498], [3.362, 8.553, 9.689], [10.424, 1.606, 6.145], [1.482, 7.616, 2.07], [3.267, 8.761, 3.914], [6.372, 0.174, 9.085], [1.48, 2.879, 7.655], [4.803, 3.476, 5.063], [0.098, 8.064, 10.121], [6.466, 1.213, 6.079], [3.811, 5.114, 7.654], [7.181, 8.3, 8.107], [10.181, 3.871, 4.12], [0.42, 4.965, 9.927], [10.007, 5.752, 1.452], [10.229, 1.354, 2.484], [9.895, 6.531, 6.845], [4.592, 7.017, 1.994], [6.475, 2.07, 2.908], [8.024, 9.93, 6.095], [5.844, 8.788, 10.705], [10.019, 3.885, 7.207], [3.759, 3.559, 10.448], [8.331, 8.243, 0.556], [3.311, 9.788, 1.064], [6.628, 4.138, 7.59], [7.604, 4.958, 3.253], [2.047, 4.53, 2.374], [9.564, 2.84, 9.808], [7.32, 5.645, 0.367], [4.358, 0.492, 4.623], [4.411, 10.233, 7.634], [7.62, 6.523, 5.812], [8.587, 1.596, 7.913], [5.649, 0.607, 0.782], [10.254, 9.921, 4.774], [7.758, 3.395, 5.565], [4.154, 6.137, 4.56], [3.211, 0.922, 9.742], [4.9, 4.297, 2.207], [7.872, 10.178, 2.853], [6.336, 3.085, 10.301], [8.806, 5.763, 8.988], [0.335, 0.608, 8.555], [2.295, 0.435, 6.485], [0.955, 2.618, 0.799], [1.8, 6.68, 7.797], [1.878, 5.072, 5.198], [5.638, 9.134, 5.41], [4.72, 2.553, 7.724], [10.099, 9.025, 7.721], [6.883, 7.345, 3.125], [10.372, 9.46, 2.27], [1.566, 8.842, 5.767], [2.07, 2.695, 4.366], [3.898, 7.679, 6.775], [10.274, 7.14, 3.679], [8.769, 0.335, 0.053], [8.696, 3.204, 1.447], [3.504, 1.847, 2.152], [1.763, 0.053, 3.293], [8.473, 1.242, 4.313]], "Sn": [[10.136, 7.741, 1.317], [5.108, 7.845, 3.872], [3.522, 4.27, 3.868], [7.189, 9.855, 1.021], [2.988, 1.594, 7.948], [6.266, 5.769, 1.985], [8.606, 8.101, 6.712], [9.083, 4.657, 0.008], [0.079, 6.585, 8.688], [8.361, 4.975, 6.964], [4.571, 10.24, 10.0], [0.986, 8.786, 3.78], [0.395, 10.407, 6.609], [1.445, 1.952, 2.637], [2.007, 4.354, 0.308], [8.277, 3.134, 3.475], [6.389, 10.055, 7.291], [5.13, 4.182, 8.987], [3.104, 7.815, 0.913], [3.532, 9.566, 5.92], [5.219, 2.531, 1.22], [6.408, 0.333, 4.136], [0.715, 3.431, 5.745], [3.632, 6.884, 8.686], [3.703, 10.607, 2.814]], "Zn": [[10.059, 9.918, 9.54], [0.366, 5.379, 3.17], [8.451, 6.554, 4.024], [6.99, 7.293, 9.846], [7.497, 1.692, 9.485]]}}, "structure_relaxed_by_dft": {"cubic_cell_side_angstrom": 10.683, "positions_angstrom": {"Al": [[5.862, 2.978, 6.288], [10.268, 2.256, 8.157], [9.463, 10.632, 3.349]], "Ga": [[9.761, 1.834, 0.701], [8.418, 1.577, 6.112], [3.027, 6.094, 6.164]], "O": [[2.737, 6.153, 10.49], [5.486, 9.628, 2.768], [5.338, 6.146, 9.461], [3.334, 8.532, 9.643], [10.402, 1.6, 6.134], [1.477, 7.58, 2.068], [3.258, 8.721, 3.918], [6.366, 0.179, 9.082], [1.469, 2.898, 7.656], [4.785, 3.453, 5.05], [0.139, 8.048, 10.085], [6.435, 1.205, 6.071], [3.797, 5.089, 7.622], [7.179, 8.282, 8.056], [10.142, 3.849, 4.114], [0.403, 4.975, 9.913], [9.945, 5.754, 1.487], [10.2, 1.339, 2.488], [9.87, 6.506, 6.787], [4.566, 6.993, 1.989], [6.449, 2.052, 2.893], [8.028, 9.942, 6.078], [5.812, 8.74, 10.671], [9.976, 3.877, 7.19], [3.743, 3.532, 10.406], [8.328, 8.237, 0.503], [3.274, 9.756, 1.054], [6.619, 4.124, 7.578], [7.54, 4.937, 3.253], [2.039, 4.511, 2.361], [9.525, 2.845, 9.774], [7.298, 5.627, 0.353], [4.336, 0.49, 4.607], [4.411, 10.199, 7.626], [7.578, 6.52, 5.763], [8.561, 1.569, 7.901], [5.614, 0.596, 0.783], [10.22, 9.878, 4.78], [7.724, 3.38, 5.548], [4.142, 6.112, 4.537], [3.19, 0.921, 9.735], [4.873, 4.278, 2.195], [7.847, 10.127, 2.849], [6.326, 3.095, 10.287], [8.77, 5.778, 8.952], [0.34, 0.608, 8.544], [2.296, 0.45, 6.473], [0.96, 2.588, 0.786], [1.794, 6.663, 7.758], [1.846, 5.067, 5.169], [5.666, 9.118, 5.386], [4.712, 2.545, 7.71], [10.066, 8.981, 7.712], [6.881, 7.342, 3.078], [10.337, 9.418, 2.278], [1.572, 8.814, 5.777], [2.064, 2.68, 4.367], [3.912, 7.667, 6.743], [10.277, 7.107, 3.755], [8.74, 0.333, 0.061], [8.686, 3.201, 1.45], [3.482, 1.84, 2.151], [1.747, 0.039, 3.296], [8.449, 1.236, 4.29]], "Sn": [[10.124, 7.728, 1.285], [5.109, 7.817, 3.867], [3.514, 4.248, 3.85], [7.155, 9.815, 1.015], [2.971, 1.608, 7.947], [6.232, 5.757, 1.961], [8.591, 8.092, 6.64], [9.06, 4.655, 0.011], [0.067, 6.588, 8.64], [8.326, 4.974, 6.919], [4.549, 10.201, 9.961], [0.98, 8.738, 3.791], [0.404, 10.373, 6.611], [1.435, 1.942, 2.64], [1.997, 4.334, 0.301], [8.244, 3.123, 3.463], [6.393, 10.048, 7.284], [5.122, 4.178, 8.964], [3.088, 7.787, 0.896], [3.533, 9.551, 5.906], [5.194, 2.515, 1.212], [6.386, 0.318, 4.125], [0.706, 3.427, 5.736], [3.629, 6.863, 8.646], [3.682, 10.566, 2.802]], "Zn": [[9.996, 9.895, 9.52], [0.385, 5.373, 3.196], [8.441, 6.526, 3.97], [6.999, 7.271, 9.79], [7.485, 1.711, 9.479]]}}, "run_times": ["r²SCAN response to a field in our DFT code, 4 runs (98 to 103 atoms): 27 to 33 s each on one H100."]}